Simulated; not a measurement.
{"formula": "NiV3O8", "space_group": "P1", "property": "lattice thermal conductivity", "of": {"temperature_K": 600}, "method": {"name": "the phonons' Boltzmann equation with three-phonon, four-phonon and isotope scattering but none by spins, and wave-like tunnelling between branches, on forces from r²SCAN+U", "program": "The DFT code, phono3py 4.13 and FourPhonon 1.3, with our own scripts for the force constants", "known_error": "In our test of r²SCAN near 300 K on 7 crystals with such strongly damped phonons, it was typically a factor of 1.4 from the measured value, and mostly too low. None of those was a metal or a magnet, or held hydrogen."}, "notes": ["The crystal is taken as perfectly ordered, and any mixing of its elements on one kind of site, as in a solid solution, would usually lower the conductivity, and greatly if their masses differ widely.", "The conductivity is a mean over directions, for the perfect lattice as it is at 0 K, whether or not that survives to this temperature.", "The force constants were fitted to the forces in 142 randomly displaced supercells, with Born charges found by perturbation theory with PBEsol+U, on the crystal as relaxed in that, with a U of 6.2 eV on Ni and 2.4 eV on V.", "The forces are those of the ferromagnetic state that was calculated, at 0 K. Heat that the spins carry is left out, and so is their scattering of phonons. That scattering would lower the lattice's part, above all where the spins are disordered. In our test at 300 K, MnF₂, MnO and MnTe, and NiO and Fe₂O₃ with a U, came out at 0.7 to 1.4 times their measured conductivities, but Cr₂O₃ at 3.4 times.", "The strongest bonds set the cubic forces' share, which says little of a loosely held atom.", "The carriers' medians are weighted by the heat that each mode carries, and that of the free path needn't be the product of the other two. These medians follow whichever modes still carry the heat, so more scattering can raise them.", "Branches are counted from the lowest at each wavevector.", "The phonons' mesh has 637 wavevectors, and a listed mode's share of the heat is that of all its equivalent wavevectors together. The modes nearest Γ also stand for the longer waves that the mesh misses, so their shares, and those of the lowest frequencies, depend on the mesh.", "Tunnelling between branches is in the conductivity, and is left out of the shares of the heat and of the medians.", "The grains' walls are taken to scatter every phonon. The values by axis within one grain have the bulk crystal's tunnelling.", "An element's sites are numbered in the order in which the structure lists them.", "The heat capacity and the diffusivity too are the vibrations' alone.", "Wavevectors q are in the reciprocal axes of the conventional cell.", "The remaining notes are on the crystal's structure and ground state.", "In our tests on oxides, the gap in r²SCAN with a U missed measured ones by 0.5 eV on average, and was about as often too wide as too narrow.", "r²SCAN+U can choose the wrong magnetic order, or give one to a crystal that really has none."], "caution": "Some of these results are doubtful; see the notes after them.", "structure": {"cell": {"a": 3.796, "b": 6.261, "c": 6.298, "alpha": 74.3, "beta": 89.87, "gamma": 72.44}, "sites": [["Ni", "1a", 0, 0, 0], ["V", "1a", 0.5795, 0.828, 0.396], ["V", "1a", 0.7534, 0.6079, 0.9815], ["V", "1a", 0.8797, 0.2129, 0.4138], ["O", "1a", 0.0441, 0.9005, 0.3517], ["O", "1a", 0.1702, 0.6491, 0.9855], ["O", "1a", 0.4182, 0.1525, 0.3794], ["O", "1a", 0.5441, 0.9052, 0.0588], ["O", "1a", 0.6432, 0.7034, 0.6805], ["O", "1a", 0.7376, 0.5183, 0.3314], ["O", "1a", 0.8484, 0.3159, 0.0434], ["O", "1a", 0.9219, 0.142, 0.6801]], "relaxed_in": "r²SCAN+U (U = 2.4 eV on Ni and 1 eV on V)", "starting_structure": "a calculated one from the Alexandria database"}, "values": {"conductivity_W_per_m_K": 2.8, "conductivity_by_axis_W_per_m_K": {"a": 3.1, "b": 2.6, "c": 2.7}, "principal_conductivities_W_per_m_K": [2.5, 2.8, 3.1], "isotopically_pure_conductivity_W_per_m_K": 2.8, "conductivity_in_100_nm_grains_W_per_m_K": 2.4, "conductivity_by_axis_within_one_100_nm_grain_W_per_m_K": {"a": 2.7, "b": 2.3, "c": 2.2}, "frequency_below_which_heat_is_carried_in_100_nm_grains_cm-1": {"50%": 79, "90%": 310}, "percent_of_heat_by_the_lowest_three_branches_in_100_nm_grains": 74, "lattice_thermal_diffusivity_mm2_per_s": 0.85, "isochoric_heat_capacity_MJ_per_m3_K": 3.31, "heat_carriers": {"median_free_path_nm": 13, "median_speed_km_per_s": 3.6, "median_lifetime_ps": 2.9, "percent_of_heat_capacity_that_carries_half_the_heat": 0.45}, "frequency_below_which_heat_is_carried_cm-1": {"50%": 68, "90%": 257}, "percent_of_heat_by_frequency_cm-1": {"0 to 50": 30, "50 to 100": 41, "100 to 150": 12, "150 to 200": 5, "200 to 250": 2, "250 to 300": 2, "300 to 350": 2, "350 to 400": 1, "400 to 450": 1, "over 450": 5}, "percent_of_heat_by_branch": {"1": 34, "2": 28, "3": 17, "4": 4, "5": 2, "6": 1, "7 to 36": 14}, "modes_that_carry_the_most_heat": [{"branch": 1, "at": "q = (0, 0, 1/7)", "equivalent_wavevectors": 2, "frequency_cm-1": 27, "speed_km_per_s": 3.4, "lifetime_ps": 41, "percent_of_heat": 4.4}, {"branch": 2, "at": "q = (0, 0, 1/7)", "equivalent_wavevectors": 2, "frequency_cm-1": 30, "speed_km_per_s": 3.7, "lifetime_ps": 33, "percent_of_heat": 4.2}, {"branch": 1, "at": "q = (1/13, 0, 0)", "equivalent_wavevectors": 2, "frequency_cm-1": 25, "speed_km_per_s": 3.9, "lifetime_ps": 31, "percent_of_heat": 3.8}, {"branch": 2, "at": "q = (1/13, 0, 0)", "equivalent_wavevectors": 2, "frequency_cm-1": 28, "speed_km_per_s": 3.8, "lifetime_ps": 28, "percent_of_heat": 3.2}, {"branch": 3, "at": "q = (0, 1/7, 0)", "equivalent_wavevectors": 2, "frequency_cm-1": 64, "speed_km_per_s": 7.5, "lifetime_ps": 5.2, "percent_of_heat": 2.7}, {"branch": 1, "at": "q = (0, 1/7, 0)", "equivalent_wavevectors": 2, "frequency_cm-1": 28, "speed_km_per_s": 3.5, "lifetime_ps": 18, "percent_of_heat": 2.1}, {"branch": 1, "at": "q = (0, 1/7, 1/7)", "equivalent_wavevectors": 2, "frequency_cm-1": 32, "speed_km_per_s": 3.4, "lifetime_ps": 17, "percent_of_heat": 1.8}, {"branch": 3, "at": "q = (0, 1/7, 1/7)", "equivalent_wavevectors": 2, "frequency_cm-1": 71, "speed_km_per_s": 7.0, "lifetime_ps": 3.5, "percent_of_heat": 1.6}], "heat_capacity_weighted_anharmonic_linewidth_percent_of_frequency": 7.2, "cubic_forces_at_classical_thermal_displacements_percent_of_harmonic": 22, "four_phonon_percent_of_heat_carrying_phonons_scattering": 12, "tunnelling_percent_of_conductivity": 32}, "ground_state": {"method": "r²SCAN+U", "program": "dft", "energy_above_hull_meV_per_atom": 51, "magnetic_order": "ferromagnetic", "kind_of_order_is_decided_in_this_method": false}, "notes_on_the_results": {"notes": ["The direction of the lowest principal value lies 29° from b.", "The conductivity would be 10% higher without four-phonon scattering, and unchanged in the relaxation-time approximation.", "Our own correction for the longest sound waves, which phono3py's mesh samples poorly, gives 12% of the conductivity.", "Tunnelling isn't calculated again for the mean values without four-phonon scattering, with one isotope of each element and in grains, but is held at 0.90 W/(m K).", "By the fitted force constants, the lowest optical mode at Γ is 108 cm⁻¹, moving the atoms mostly along a, with 80% of its kinetic energy on V (70% on V3) and 10% on O; and the lowest mode of the waves that double the cell, at q = (0, 0, 1/2), is 69 cm⁻¹, moving the atoms mostly along a, with 60% of its kinetic energy on V (36% on V3 and 14% on V1), 30% on O and 11% on Ni.", "At 600 K its phonons are strongly damped. Heat then also shifts their frequencies, which is left out, and can change the value by a third or more.", "A separate calculation of its harmonic spectrum, by frozen waves, found no imaginary mode at its own wavevectors.", "The remaining notes are on the crystal's structure and ground state.", "The crystal's relaxation began in space group Cm with 12 atoms in the primitive cell, and didn't keep that symmetry.", "The magnetic order is undecided, since the lowest states are too close to rank with confidence."]}, "run_times": {"this_property": ["Drawing of randomly displaced supercells: 5 s on 4 vCPUs (Intel Xeon).", "r²SCAN+U single point, 146 runs (spin-polarised): from 39 s (72 atoms, 2×2×2 k-mesh) to 7.9 min (120 atoms, 9 k-points) on 16 vCPUs, summing to 4.5 h.", "PBEsol+U single point, 5 runs (spin-polarised): from 17 s (24 atoms, 40 k-points) to 63 s (24 atoms, 144 k-points) on 16 vCPUs, summing to 3.0 min.", "PBEsol+U single point, 2 runs (24 atoms, 18 k-points, spin-polarised, light settings): 19 to 23 s each on 4 vCPUs (AMD EPYC).", "PBEsol+U search for the lowest filling of the orbitals, 2 runs (24 atoms, 12 k-points, spin-polarised, light settings): 28 to 98 s each on 4 vCPUs (AMD EPYC).", "PBEsol+U relaxation (24 atoms, 80 k-points, spin-polarised, 7 steps): 1.8 min on 16 vCPUs (Intel Xeon).", "PBEsol+U single point with band energies, 2 runs (12 atoms, 300 k-points, spin-polarised): 25 s (bands at 82 k-points) and 49 s (bands at 492 k-points) on 16 vCPUs (AMD EPYC).", "PBEsol+U DFPT permittivity and Born charges with their ground state (12 atoms, 160 k-points, 192-point k-mesh for the field's response in a reduced basis, 576-point k-mesh for the sum of the electric susceptibility, spin-polarised): 8.7 min on 16 vCPUs (AMD EPYC).", "phono3py and FourPhonon, phonon Boltzmann transport with three-phonon scattering and randomly sampled four-phonon processes, after a fit of force constants to given forces (12 atoms, 637 three-phonon q-points): 18 min on 16 vCPUs (Intel Xeon).", "Together these used 80 vCPU-hours."]}}